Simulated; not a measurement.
{"material": "amorphous Al₅₄P₂₄Si₂₂ oxide", "family": "silicate glasses and oxynitrides", "design": {"base": "Al", "second": "Si", "second_percent": 22, "third": "P", "third_percent": 24, "fourth": null, "fourth_percent": 0, "nitrogen": 0}, "nominal_atomic_percent": {"Al": 18.95, "O": 64.91, "P": 8.42, "Si": 7.72}, "method": "One cell of this glass, which learned potentials quenched from the melt and DFT then relaxed. One cell's values scatter about the glass's. Springs kept the hot anions from pairing. So fast a quench leaves more disorder than a real glass has, and the composition may really crystallise or unmix. VASP then calculated the cells in r²SCAN+rVV10 at one k-point, without spin. A cell counts as relaxed if no force is over 0.15 eV/Å. A learned potential proposes how the ions follow a strain or a field, and directions in which it slides are pinned. That can leave one cell's modulus a fifth too high. The moduli are Voigt's averages, an upper bound. Neighbours are counted within 1.32 times the cation's usual distance to its three nearest anions, and their means are over the cations. The mean bond length averages each kind of bond's median. The formation energy is from the elements' crystals and molecules, whose runs had their own cutoff and k-meshes, with no correction. The electrons' responses are plain r²SCAN's. The spectrum is of independent electrons on a finer mesh, with the empty bands raised by HSE06's shift. Tauc's line is fitted where α is 30,000 to 200,000 per cm, and no gap is given where it ends well below the cells' lowest transitions. The index is at 633 nm, from ε∞ in a finite field, with that spectrum's dispersion.", "check_against_measurements": {"summary": "Against measurements on dense films and bulk glasses of oxides and oxynitrides, this method's mean error, and its root-mean-square error in a change, were: density 1% low and 5% (45 cases); Young's modulus 18% low and 21% (29 cases); index 1% high and 3% (34 cases); dielectric constant κ 3% low and 37% (76 cases); Tauc gap 13% low and 23% (31 cases, and 1 with no value). Over amorphous materials of all sorts, they were 1% high and 2% for 50 bond lengths, and 1% high and 13% for 53 coordination numbers. No formation energy or thermal conductivity was compared.", "properties": {"density": {"bar": "met", "least_change_taken_as_resolved": "12%"}, "Young's modulus": {"bar": "missed, with an error in a change of 21% (23% among films), against a bar of 11% and 64% for predicting no change", "least_change_taken_as_resolved": "26%"}, "refractive index": {"bar": "missed, with an error in a change of 4.1% among films, against a bar of 3.5% and 19% for predicting no change", "least_change_taken_as_resolved": "7%"}, "dielectric constant κ": {"bar": "missed, with an error in a change of 37% (45% among films), against a bar of 15% and 90% for predicting no change", "least_change_taken_as_resolved": "45%"}, "Tauc gap": {"bar": "missed, with an error in a change of 23%, against a bar of 9% and 39% for predicting no change", "least_change_taken_as_resolved": "26%"}, "mean bond length": {"bar": "missed, with an error in a change of 2.7% among films, against a bar of 2% and 22% for predicting no change", "least_change_taken_as_resolved": "4%"}, "mean coordination number": {"bar": "missed, with an error in a change of 13% (15% among films), against a bar of 10% and 69% for predicting no change", "least_change_taken_as_resolved": "17%"}}}, "atoms_in_the_cell": {"Al": 19, "O": 67, "P": 9, "Si": 8}, "density_g_per_cm3": 2.369, "youngs_modulus_gpa": 79.815, "mean_coordination": 4.111, "mean_bond_length_angstrom": 1.675, "formation_energy_ev_per_atom": -2.938, "static_dielectric_constant": 4.375, "refractive_index": 1.492, "tauc_gap_ev": 7.016, "bulk_modulus_gpa": 55.722, "shear_modulus_gpa": 31.641, "electronic_dielectric_constant": 2.201, "hse06_gap_between_levels_at_gamma_ev": 5.494, "failures": [], "structure_from_the_learned_potential": {"cubic_cell_side_angstrom": 11.333, "positions_angstrom": {"Al": [[0.09, 6.767, 1.109], [5.571, 2.576, 1.856], [9.796, 8.304, 2.441], [4.863, 2.414, 5.073], [10.661, 2.41, 10.624], [3.326, 4.083, 3.197], [1.409, 6.746, 7.162], [5.638, 10.87, 1.326], [5.052, 7.97, 11.24], [4.138, 7.426, 5.949], [9.539, 0.675, 6.838], [8.472, 7.456, 9.668], [2.029, 0.837, 9.36], [5.431, 5.723, 1.437], [4.343, 4.573, 10.692], [6.851, 2.036, 7.165], [1.529, 9.299, 2.811], [7.037, 10.312, 6.697], [1.855, 9.437, 7.164]], "O": [[4.932, 6.192, 11.074], [3.963, 3.278, 6.555], [9.998, 11.007, 8.167], [4.104, 5.667, 2.848], [2.454, 4.135, 4.685], [9.599, 8.318, 4.171], [2.591, 4.598, 11.033], [7.935, 3.105, 8.046], [2.136, 5.187, 7.221], [4.55, 3.988, 9.103], [9.59, 4.764, 7.242], [6.932, 7.388, 8.828], [2.519, 7.909, 6.38], [4.21, 5.749, 5.706], [6.431, 9.782, 8.237], [6.747, 8.299, 0.239], [3.856, 0.977, 4.918], [5.018, 4.011, 0.944], [10.134, 3.417, 9.282], [9.054, 4.18, 1.124], [2.796, 2.089, 8.587], [7.354, 2.461, 1.848], [7.163, 8.077, 4.322], [2.84, 0.057, 10.667], [9.609, 7.184, 8.402], [4.387, 9.778, 0.414], [10.25, 0.195, 5.309], [8.636, 6.797, 5.91], [5.9, 9.922, 2.758], [0.388, 7.097, 10.771], [0.204, 10.231, 3.626], [7.31, 3.317, 10.806], [4.945, 1.054, 1.434], [2.393, 7.765, 2.968], [0.89, 5.287, 1.436], [11.274, 9.636, 10.149], [8.568, 6.225, 10.845], [8.683, 9.268, 1.548], [5.913, 10.14, 5.394], [8.672, 9.115, 10.366], [4.652, 8.032, 4.284], [6.459, 2.465, 5.57], [2.379, 8.871, 10.713], [7.113, 5.856, 1.804], [9.712, 6.621, 1.762], [1.308, 8.092, 8.447], [7.798, 0.534, 6.911], [11.213, 6.648, 6.417], [4.762, 8.42, 9.515], [0.638, 3.136, 0.148], [4.814, 7.596, 1.691], [9.311, 1.917, 0.265], [7.106, 10.734, 0.323], [4.756, 3.07, 3.435], [5.389, 1.686, 8.027], [10.066, 2.328, 7.044], [0.455, 9.689, 6.076], [2.367, 3.406, 1.911], [2.827, 10.184, 3.959], [5.277, 7.949, 7.099], [3.118, 10.492, 6.452], [1.372, 10.794, 8.376], [8.394, 9.269, 6.164], [0.254, 0.989, 9.899], [1.407, 0.484, 5.175], [2.091, 10.269, 1.42], [0.162, 8.323, 1.979]], "P": [[2.904, 11.172, 5.098], [9.415, 3.4, 7.939], [2.894, 10.129, 0.163], [0.195, 10.775, 5.038], [8.163, 2.932, 0.613], [7.822, 9.389, 0.273], [5.848, 8.376, 8.449], [8.466, 8.133, 5.161], [1.627, 4.109, 0.775]], "Si": [[5.922, 9.185, 4.131], [9.792, 6.378, 7.058], [8.495, 5.717, 1.01], [0.939, 8.362, 10.024], [4.205, 2.744, 8.177], [11.208, 10.879, 9.137], [3.105, 4.641, 6.063], [3.883, 7.292, 2.95]]}}, "structure_relaxed_by_dft": {"cubic_cell_side_angstrom": 11.354, "positions_angstrom": {"Al": [[0.084, 6.781, 1.101], [5.583, 2.58, 1.862], [9.824, 8.322, 2.436], [4.861, 2.415, 5.083], [10.689, 2.411, 10.638], [3.337, 4.082, 3.202], [1.42, 6.766, 7.172], [5.646, 10.882, 1.326], [5.059, 7.984, 11.267], [4.15, 7.437, 5.962], [9.555, 0.69, 6.84], [8.493, 7.473, 9.672], [2.033, 0.831, 9.375], [5.428, 5.739, 1.444], [4.363, 4.577, 10.718], [6.864, 2.039, 7.176], [1.533, 9.315, 2.826], [7.057, 10.342, 6.696], [1.863, 9.455, 7.177]], "O": [[4.935, 6.203, 11.094], [3.969, 3.282, 6.574], [10.024, 11.046, 8.17], [4.107, 5.67, 2.858], [2.475, 4.138, 4.695], [9.604, 8.335, 4.163], [2.614, 4.571, 11.066], [7.95, 3.111, 8.051], [2.15, 5.205, 7.238], [4.555, 3.993, 9.127], [9.596, 4.786, 7.289], [6.953, 7.416, 8.833], [2.531, 7.927, 6.392], [4.223, 5.759, 5.719], [6.443, 9.799, 8.229], [6.747, 8.316, 0.265], [3.846, 0.984, 4.933], [5.029, 4.021, 0.956], [10.149, 3.409, 9.296], [9.049, 4.198, 1.115], [2.811, 2.083, 8.611], [7.366, 2.475, 1.837], [7.172, 8.091, 4.342], [2.829, 0.03, 10.682], [9.64, 7.219, 8.412], [4.388, 9.792, 0.418], [10.286, 0.193, 5.331], [8.663, 6.826, 5.922], [5.907, 9.928, 2.756], [0.381, 7.111, 10.783], [0.213, 10.237, 3.648], [7.319, 3.314, 10.819], [4.963, 1.054, 1.433], [2.39, 7.778, 3.008], [0.914, 5.312, 1.415], [11.293, 9.657, 10.156], [8.57, 6.248, 10.857], [8.704, 9.276, 1.54], [5.919, 10.153, 5.405], [8.664, 9.124, 10.385], [4.666, 8.038, 4.295], [6.457, 2.465, 5.584], [2.378, 8.878, 10.743], [7.114, 5.875, 1.801], [9.727, 6.639, 1.748], [1.316, 8.113, 8.459], [7.815, 0.543, 6.908], [11.244, 6.65, 6.429], [4.796, 8.452, 9.545], [0.63, 3.16, 0.148], [4.798, 7.604, 1.694], [9.33, 1.938, 0.262], [7.117, 10.745, 0.328], [4.765, 3.067, 3.438], [5.407, 1.693, 8.047], [10.076, 2.349, 7.05], [0.461, 9.703, 6.095], [2.355, 3.414, 1.924], [2.842, 10.205, 3.97], [5.27, 7.95, 7.132], [3.125, 10.512, 6.463], [1.38, 10.812, 8.388], [8.41, 9.299, 6.157], [0.257, 0.993, 9.913], [1.412, 0.472, 5.19], [2.108, 10.275, 1.432], [0.17, 8.332, 1.979]], "P": [[2.91, 11.19, 5.111], [9.428, 3.41, 7.954], [2.895, 10.135, 0.169], [0.2, 10.785, 5.056], [8.177, 2.945, 0.605], [7.826, 9.395, 0.281], [5.864, 8.397, 8.46], [8.484, 8.155, 5.164], [1.63, 4.114, 0.779]], "Si": [[5.925, 9.198, 4.138], [9.818, 6.397, 7.072], [8.499, 5.742, 1.006], [0.937, 8.378, 10.036], [4.217, 2.747, 8.195], [11.23, 10.905, 9.145], [3.116, 4.649, 6.08], [3.88, 7.3, 2.965]]}}, "run_times": ["melt and quench on the learned potential PET-MAD-S 1.6 (with VASP's single points, to correct its pressure), 6 runs (97 to 103 atoms): 3,899 to 9,218 s each on 4 vCPUs (AMD EPYC, Intel Xeon).", "r²SCAN+rVV10 relaxation in VASP, 6 runs (97 to 103 atoms): 270 to 427 s each on 16 vCPUs (AMD EPYC, Intel Xeon).", "r²SCAN response to a field in VASP, 4 runs (102 to 103 atoms): 1,084 to 2,346 s each on 16 vCPUs (AMD EPYC, Intel Xeon).", "r²SCAN response to a field in VASP (again, by damped steps, as the Born charges had missed their sum rule), 3 runs (102 to 103 atoms): 1,582 to 2,778 s each on 16 vCPUs (AMD EPYC).", "r²SCAN+rVV10 force constants in VASP, 4 runs (102 to 103 atoms): 581 to 768 s each on 16 vCPUs (AMD EPYC).", "r²SCAN+rVV10 elastic constants in VASP, 6 runs (97 to 103 atoms): 599 to 1,877 s each on 16 vCPUs (AMD EPYC, Intel Xeon).", "HSE06 levels in VASP, 4 runs (102 to 103 atoms): 97 to 225 s each on 16 vCPUs (AMD EPYC, Intel Xeon).", "r²SCAN optical spectrum in VASP, 4 runs (102 to 103 atoms): 417 to 1,060 s each on 16 vCPUs (AMD EPYC)."]}